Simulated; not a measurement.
{"formula": "Mg3MnH7", "space_group": "P6_3/mmc", "property": "electric field gradients and quadrupole couplings", "method": {"name": "r²SCAN", "program": "dft", "known_error": "In our tests on 74 crystals, 83 quadrupole couplings of various elements lay typically 10% from the measured ones, and within 25% four times in five, though small ones can be far off."}, "notes": ["The gradients are for atoms at rest. Vzz is the tensor's principal value of largest size. A coupling is the size of eQVzz/h, for the isotope's tabulated quadrupole moment Q (Stone, IAEA, INDC(NDS)-0833, 2021). A site's number counts its element's sites in the structure's order.", "Our tests had no ²H.", "The remaining notes are on the crystal's structure and ground state.", "The gap in r²SCAN is typically 20 to 30% too narrow, by our tests."], "structure": {"cell": {"a": 4.646, "c": 10.197}, "sites": [["Mg", "2b", 0, 0, 0.25], ["Mg", "4f", "1/3", "2/3", 0.0655], ["Mn", "2a", 0, 0, 0], ["H", "2c", "1/3", "2/3", 0.25], ["H", "12k", 0.1633, 0.3266, 0.5932]], "relaxed_in": "r²SCAN", "starting_structure": "a calculated one from the Materials Project"}, "values": {"sites": {"Mg1": {"Vzz_1e21_V_per_m2": -4.44, "asymmetry": 0.0, "isotope": "25Mg", "quadrupole_coupling_size_MHz": 21.4, "highest_NQR_line_MHz": 6.41}, "Mg2": {"Vzz_1e21_V_per_m2": -0.085, "asymmetry": 0.0, "isotope": "25Mg", "quadrupole_coupling_size_MHz": 0.409, "highest_NQR_line_MHz": 0.123}, "Mn": {"Vzz_1e21_V_per_m2": 2.11, "asymmetry": 0.0, "Vzz_axis": "along c", "isotope": "55Mn", "quadrupole_coupling_size_MHz": 16.8, "highest_NQR_line_MHz": 5.05}, "H1": {"Vzz_1e21_V_per_m2": 0.81, "asymmetry": 0.0, "isotope": "2H", "quadrupole_coupling_size_MHz": 0.056, "highest_NQR_line_MHz": 0.042}, "H2": {"Vzz_1e21_V_per_m2": 0.77, "asymmetry": 0.47, "isotope": "2H", "quadrupole_coupling_size_MHz": 0.053, "highest_NQR_line_MHz": 0.046}}}, "ground_state": {"method": "r²SCAN", "program": "dft", "energy_above_hull_meV_per_atom": 0, "magnetic_order": "none"}, "notes_on_the_results": {"notes": ["By Löwdin's projections, Mn's d orbitals hold 6.59 electrons, and dxy + dx²−y² − (dxz + dyz)/2 − dz² is +0.09, with z along the axis of Vzz. These counts move charge from anions to cations, so they compare only between sites with like neighbours, and to about 0.03 electron. A positive imbalance makes Vzz more positive, but uneven p orbitals, which aren't counted, often outweigh it."]}, "run_times": {"this_property": ["r²SCAN single point with electric field gradients (22 atoms, 256 k-points): 8 s on 4 vCPUs (AMD EPYC).", "r²SCAN single point (22 atoms, 256 k-points): 10 s on 4 vCPUs (AMD EPYC).", "Together these used 72 vCPU-seconds."]}}